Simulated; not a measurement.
{"formula": "IrAl3", "space_group": "P6_3/mmc", "property": "phonon spectrum", "method": {"name": "harmonic phonons by finite displacements in r²SCAN", "program": "The DFT code for the forces and phonopy 4.13 for the interpolation, with our own scripts for the force constants and sums", "known_error": "In our tests on crystals that r²SCAN makes metals without moments, the entropy at 298 K was typically 2% from the measured one and at worst 13% too low (13 crystals), the highest optical frequency at Γ, without any longitudinal shift, typically 4% and at worst 14% (14), and the zone's boundary wasn't tested."}, "notes": ["The force constants are from frozen waves at 4 distinct wavevectors, on a superlattice that is at least 8 Å across.", "The electrons are smeared by 0.15 eV, which weakens any anomaly that comes from the Fermi surface.", "On a superlattice under 10 Å across the displacements may be off by 5% or more, since it has few of the long waves on which they rest.", "The sums over the modes are given whether or not the crystal survives to each temperature, and leave out anharmonicity, thermal expansion and the electrons' part.", "The k-points can move a metal's low modes far: in our tests a denser mesh raised one by half in one metal, and made a large imaginary one real in another.", "An instability that the Fermi surface causes between the calculated wavevectors could be missed, as could a weak one to a uniform strain.", "The Debye temperature is that of a Debye spectrum with the same mean frequency, and can lie far from the usual one, which rests on the sound waves.", "The dispersion's lines are in the reciprocal axes of the conventional cell, and run from Γ up to the wave that doubles the primitive cell. A point with * is interpolated, which is least sure for the lowest branches, and can make a real mode imaginary. On a superlattice under 10 Å across, a low mode with * can be off by half or more, as one was in our test of HfVGe.", "The values leave out spin–orbit coupling."], "structure": {"cell": {"a": 4.271, "c": 7.743}, "sites": [["Ir", "2c", "1/3", "2/3", 0.25], ["Al", "2b", 0, 0, 0.25], ["Al", "4f", "1/3", "2/3", 0.5798]], "relaxed_in": "r²SCAN", "starting_structure": "a calculated one from the Materials Project"}, "values": {"has_imaginary_modes": false, "highest_frequency_cm-1": 464, "optical_frequencies_at_gamma_cm-1": [75, 75, 146, 171, 171, 175, 175, 202, 208, 275, 285, 285, 285, 285, 298, 396, 396, 396, 396, 400, 425], "frequencies_at_zone_boundary_cm-1": {"A": [54, 54, 54, 54, 122, 122, 173, 173, 173, 173, 192, 192, 286, 286, 286, 286, 299, 299, 397, 397, 397, 397, 406, 406], "M": [74, 85, 87, 98, 139, 142, 147, 155, 158, 166, 230, 242, 257, 286, 288, 303, 321, 326, 348, 394, 408, 413, 428, 464], "L": [80, 80, 110, 110, 128, 128, 160, 160, 162, 162, 218, 218, 286, 286, 296, 296, 322, 322, 382, 382, 405, 405, 448, 448]}, "dispersion_cm-1": {"(ζ, 0, 0)": {"ζ = 0": [0, 0, 0, 75, 75, 146, 171, 171, 175, 175, 202, 208, 275, 285, 285, 285, 285, 298, 396, 396, 396, 396, 400, 425], "ζ = 1/8*": [28, 36, 65, 79, 92, 141, 155, 169, 174, 185, 199, 223, 257, 284, 284, 288, 299, 304, 384, 393, 396, 402, 411, 430], "ζ = 1/4*": [52, 65, 84, 109, 121, 123, 144, 164, 170, 184, 208, 233, 254, 282, 284, 294, 303, 320, 367, 392, 399, 408, 421, 443], "ζ = 3/8*": [68, 82, 85, 104, 131, 141, 147, 160, 161, 167, 226, 238, 258, 284, 286, 301, 313, 328, 354, 393, 405, 412, 426, 458], "ζ = 1/2": [74, 85, 87, 98, 139, 142, 147, 155, 158, 166, 230, 242, 257, 286, 288, 303, 321, 326, 348, 394, 408, 413, 428, 464]}, "(ζ, ζ, 0)": {"ζ = 0": [0, 0, 0, 75, 75, 146, 171, 171, 175, 175, 202, 208, 275, 285, 285, 285, 285, 298, 396, 396, 396, 396, 400, 425], "ζ = 1/6*": [72, 72, 88, 116, 120, 126, 132, 145, 176, 206, 213, 229, 241, 274, 296, 301, 308, 321, 371, 373, 409, 412, 426, 445], "ζ = 1/4*": [84, 92, 97, 105, 110, 129, 144, 148, 193, 209, 217, 224, 246, 254, 307, 319, 322, 327, 358, 364, 413, 422, 436, 455], "ζ = 1/3*": [56, 102, 102, 114, 114, 128, 145, 155, 215, 216, 216, 220, 220, 259, 311, 311, 333, 335, 356, 356, 418, 418, 450, 450], "ζ = 1/2": [74, 85, 87, 98, 139, 142, 147, 155, 158, 166, 230, 242, 257, 286, 288, 303, 321, 326, 348, 394, 408, 413, 428, 464]}, "(0, 0, ζ)": {"ζ = 0": [0, 0, 0, 75, 75, 146, 171, 171, 175, 175, 202, 208, 275, 285, 285, 285, 285, 298, 396, 396, 396, 396, 400, 425], "ζ = 1/8*": [15, 15, 38, 74, 74, 145, 171, 171, 175, 175, 201, 206, 278, 285, 285, 285, 285, 299, 396, 396, 396, 396, 400, 423], "ζ = 1/4*": [29, 29, 69, 69, 72, 142, 172, 172, 175, 175, 197, 201, 285, 285, 285, 285, 285, 300, 397, 397, 397, 397, 400, 418], "ζ = 3/8*": [42, 42, 63, 63, 101, 135, 172, 172, 174, 174, 193, 196, 285, 285, 285, 285, 293, 301, 397, 397, 397, 397, 402, 412], "ζ = 1/2": [54, 54, 54, 54, 122, 122, 173, 173, 173, 173, 192, 192, 286, 286, 286, 286, 299, 299, 397, 397, 397, 397, 406, 406]}}, "density_of_states": {"bin_width_cm-1": 25, "percent_of_modes": [0, 1, 3, 8, 9, 9, 6, 4, 6, 4, 6, 6, 10, 3, 4, 5, 8, 6, 2]}, "mean_frequency_cm-1": 246, "mean_frequency_by_element_cm-1": {"Ir": 120, "Al": 288}, "debye_temperature_of_the_mean_frequency_K": 473, "widest_gap_cm-1": 11, "branch_groups": [{"branches": 18, "range_cm-1": [0, 337], "kinetic_energy_percent": {"Al": 67, "Ir": 33}}, {"branches": 6, "range_cm-1": [348, 464], "kinetic_energy_percent": {"Al": 98}}], "zero_point_energy_meV_per_atom": 45.8, "vibrational_free_energy_meV_per_atom": {"50 K": 46, "100 K": 43, "200 K": 30, "298 K": 8, "600 K": -101, "1000 K": -303}, "vibrational_entropy_J_per_K_mol_atoms": {"50 K": 2.0, "100 K": 7.2, "200 K": 17.7, "298 K": 25.9, "600 K": 42.1, "1000 K": 54.5}, "isochoric_heat_capacity_J_per_K_mol_atoms": {"50 K": 4.4, "100 K": 11.2, "200 K": 18.9, "298 K": 21.8, "600 K": 24.1, "1000 K": 24.6}, "isochoric_specific_heat_at_298_K_J_per_g_K": 0.319, "mean_on_site_force_constant_N_per_m": {"Ir": 198, "Al": 149}, "rms_displacement_along_one_axis_at_298_K_Å": {"Ir": 0.065, "Al": 0.083}, "rms_displacement_along_one_axis_at_0_K_Å": {"Ir": 0.029, "Al": 0.051}, "rms_displacement_by_axis_at_298_K_Å": {"Ir": {"c": 0.059, "perpendicular to c": 0.068}, "Al": {"c": 0.083, "perpendicular to c": 0.083}}}, "ground_state": {"method": "r²SCAN", "program": "dft", "energy_above_hull_meV_per_atom": 0, "magnetic_order": "none"}, "notes_on_the_results": {"notes": ["The zone's boundary is listed only where a wave doubles the cell. The softest mode there has 80% of its kinetic energy on Ir and 20% on Al, and moves the atoms mostly perpendicular to c. Ir moves furthest."]}, "run_times": {"this_property": ["r²SCAN single point (8 atoms, 1,152 k-points): 10 s on 4 vCPUs (AMD EPYC).", "r²SCAN single point, 16 runs: from 15 s (8 atoms, 1,152 k-points) to 45 s (16 atoms, 576 k-points) on 16 vCPUs (AMD EPYC), summing to 8.1 min.", "phonopy, phonon spectrum and thermal properties from given force constants (8 atoms): 1 s on 4 vCPUs (AMD EPYC).", "phonopy, phonon density of states from given force constants (8 atoms): 2 s on 4 vCPUs (AMD EPYC).", "phonopy, phonon dispersion from given force constants (8 atoms): 2 s on 4 vCPUs (AMD EPYC).", "Together these used 2.2 vCPU-hours."]}}